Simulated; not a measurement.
{"formula": "NaTiSe2", "space_group": "R-3m", "property": "orbital make-up of the electronic states", "method": {"name": "r²SCAN, with Löwdin's projections of the states", "program": "our DFT code", "known_error": "In our tests on 61 crystals, our DFT code and VASP agreed within 0.05 eV on a centre and 1 point on a share nine times in ten, but another choice of orbitals often changes a share by 10 to 60% of itself, and typically moves a centre by 0.1 eV, or by 0.3 for an early metal's d and 0.7 for a metal's p."}, "notes": ["Our DFT code projects the states on free atoms' orbitals, made orthogonal by Löwdin's method, and our own script averages over energy, so counts and shares are approximate.", "A shell's centre is the mean energy of the middle 80% of its filled states, over all its element's atoms, and its marks are the means around their 10% and 90% points. Its count includes its share of the bonds, so a formally empty shell has one too.", "Energies are from the Fermi level, and states are counted down to −17 eV. A shell may have gaps between its marks, so its centre is a mean and needn't be a level. Weight in a distant band can pull a mark far out, and the centre too.", "Densities of states are of both spins, and are converged to about 5%, except beside narrow peaks and in dips. Those at the Fermi level are averaged over about 0.1 eV, so beside a steep edge they take in its tail.", "The rest of the states lies in shells that aren't named, such as most elements' outer s, or in no orbital, as between the atoms. Most metals' empty p shells aren't projected on, so their neighbours' counts and shares take in part of that weight.", "These states are calculated without spin–orbit coupling, which would split Se 4p.", "The remaining notes are on the crystal's structure and ground state.", "Without a U, r²SCAN can turn an insulating sulfide or selenide with moments into a metal, as r²SCAN did GaV₄S₈ in our tests, though most such metals had no gap in HSE06 either.", "r²SCAN can give a metal moments that are too large, or that the real one lacks, and can choose the wrong order."], "caution": "The crystal's structure or ground state is in some doubt; see the notes after the results.", "structure": {"cell": {"a": 3.766, "c": 20.724}, "sites": [["Na", "3a", 0, 0, 0], ["Ti", "3b", 0, 0, 0.5], ["Se", "6c", 0, 0, 0.2381]], "relaxed_in": "r²SCAN", "starting_structure": "a calculated one from the Materials Cloud three-dimensional crystals database, as copied in the data set Massive Atomic Diversity"}, "values": {"filled_shells": {"Ti 3d": {"electrons_per_atom": 2.7, "centre_eV": -2.62, "lower_mark_eV": -6.5, "upper_mark_eV": -0.3}, "Se 4p": {"electrons_per_atom": 4.9, "centre_eV": -3.63, "lower_mark_eV": -5.1, "upper_mark_eV": -2.2}}, "states_at_the_fermi_level_per_eV_per_atom": 0.29, "mean_states_per_eV_per_atom_in_ranges_from_the_fermi_level": {"−1.5 to 0 eV": 0.19, "−0.3 to 0 eV": 0.3, "0 to 0.3 eV": 0.6, "0 to 1.5 eV": 0.6}, "shares_at_the_fermi_level_percent": {"Ti 3d": 80, "Se 4p": 18, "the rest": 2}, "states_at_the_fermi_level_per_eV_per_atom_of_its_element": {"Ti 3d": 0.92, "Se 4p": 0.1}}, "ground_state": {"method": "r²SCAN", "program": "our DFT code", "energy_above_hull_meV_per_atom": 0, "magnetic_order": "antiferromagnetic", "kind_of_order_is_decided_in_this_method": false}, "notes_on_the_results": {"notes": ["Within 1.5 eV of the Fermi level the density of states, per eV and atom and averaged over about 0.1 eV, is highest (1.06) at +0.65 eV. It stays above half of that from +0.18 to +0.83 eV. Unaveraged, it is under 0.002, as in a gap or a very light band, from about −1.07 to −0.77 eV.", "The remaining notes are on the crystal's structure and ground state.", "The magnetic order is undecided, since the lowest states are too close to rank with confidence.", "The Ti ions lie on a symmetry axis and, by a rough count from the net moment, may have their d level partly filled, and no run started from a Jahn–Teller distortion that alternates from ion to ion. So r²SCAN could have missed a gap that needs such a distortion, or an order of the orbitals or charges."]}, "run_times": {"this_property": ["Our DFT code, r²SCAN single point with density of states (8 atoms, 11×11×11 k-mesh, 20×20×20 k-mesh for the density of states, spin-polarised): 55 s on 16 vCPUs (AMD EPYC)."]}}